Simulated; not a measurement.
{"formula": "Mg8Bi", "space_group": "I4/mmm", "property": "electric field gradients and quadrupole couplings", "method": {"name": "r²SCAN", "program": "dft", "known_error": "In our tests on 74 crystals, 83 quadrupole couplings of various elements lay typically 10% from the measured ones, and within 25% four times in five, though small ones can be far off."}, "notes": ["The gradients are for atoms at rest. Vzz is the tensor's principal value of largest size. A coupling is the size of eQVzz/h, for the isotope's tabulated quadrupole moment Q (Stone, IAEA, INDC(NDS)-0833, 2021, and for Bi arXiv:2503.19488). A site's number counts its element's sites in the structure's order. The gradients are calculated with harder PAW data than usual, which can change the gradients at elements other than Bi by about a tenth.", "Spin–orbit coupling is left out, which can move the gradients at and beside Bi. In our tests it moved some heavy elements' by next to nothing, and Bi's in Bi₂Se₃ by over half."], "caution": "Some of these results are doubtful; see the notes after them.", "structure": {"cell": {"a": 9.771, "c": 4.417}, "sites": [["Mg", "8h", 0.3293, 0.3293, 0], ["Mg", "8i", 0.3367, 0, 0], ["Bi", "2a", 0, 0, 0]], "relaxed_in": "r²SCAN", "starting_structure": "a calculated one from the Alexandria database"}, "values": {"sites": {"Mg1": {"Vzz_1e21_V_per_m2": -0.34, "asymmetry": 0.01, "isotope": "25Mg", "quadrupole_coupling_size_MHz": 1.65, "highest_NQR_line_MHz": 0.495}, "Mg2": {"Vzz_1e21_V_per_m2": 0.42, "asymmetry": 0.73, "isotope": "25Mg", "quadrupole_coupling_size_MHz": 2.03, "highest_NQR_line_MHz": 0.561}, "Bi": {"Vzz_1e21_V_per_m2": -14.4, "asymmetry": 0.0, "Vzz_axis": "along c", "isotope": "209Bi", "quadrupole_coupling_size_MHz": 147, "highest_NQR_line_MHz": 24.5}}}, "ground_state": {"method": "r²SCAN", "program": "dft", "energy_above_hull_meV_per_atom": 61, "magnetic_order": "none"}, "notes_on_the_results": {"notes": ["By Löwdin's projections, Bi's p orbital along the axis of Vzz holds 1.58 electrons, and the two across it 1.54 each on average. These counts move charge from anions to cations, so they compare only between sites with like neighbours, and to about 0.03 electron. In our tests an imbalance of under 0.2 electron followed the gradient poorly.", "At Mg1 and Mg2, a coarser mesh of k-points may change the gradient by up to a quarter, or by 0.04 × 10²¹ V/m² where it is small."]}, "run_times": {"this_property": ["r²SCAN single point with electric field gradients, 2 runs (9 atoms, 800 eV cutoff): 13 s (1,029 k-points) and 23 s (2,187 k-points) on 16 vCPUs (AMD EPYC).", "r²SCAN single point (9 atoms, 648 k-points): 18 s on 4 vCPUs (AMD EPYC).", "Together these used 11 vCPU-minutes."]}}